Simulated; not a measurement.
{"formula": "CaTi2O4", "space_group": "Cmcm", "property": "barrier to an ion's migration", "of": {"ion": "Ca", "charge": 2, "mechanism": "vacancy", "path": "the easiest"}, "method": {"name": "HSE06 in a supercell, on paths from nudged elastic bands in the learned potential PET-OMat", "program": "The DFT code, with UPET 0.3.1 and ASE 3.30 for the paths", "known_error": "In our tests on 21 barriers of charged defects in insulators, nearly all of them vacancies, HSE06 missed the measured one by 0.16 eV on average and was too low in 17, where r²SCAN missed by 0.13 eV; none of those tests was on a magnet."}, "notes": ["The barrier is the least energy, above the lowest form of one isolated vacancy, at which the hops that were found join into an endless path. The energy to make the vacancy, its binding to other defects, and zero-point motion are left out.", "The potential's own values and the size corrections come from structures that the learned potential PET-OMat relaxed and DFT didn't. The potential was trained on PBE, and has no notion of charge.", "Each energy has its own size correction, for the strain between the defect and its periodic copies, which the potential finds in a cell of 252 atoms. By a sum over point charges, the charge's interaction with its copies makes the barrier too high by about 0.7 eV divided by the static permittivity, which wasn't calculated.", "HSE06 samples the supercell's whole zone with one special k-point.", "PET-OMat takes no spins as input, and learned mostly from parallel ones.", "Fixed settings of the search for hops, unless a run says otherwise: BFGS relaxes the defect's forms to 0.015 eV/Å or for 150 steps, whichever comes first. A band starts with 5 to 9 images between its ends, and has springs of 1 eV/Å² and the improved tangent. FIRE moves it to 0.3 eV/Å or for 25 steps, and then, with its top image climbing and looser limits for the others, to 0.04 eV/Å or for 80 steps. A band that passes a resting place is split there. A top image that hasn't settled is then moved on its own, by BFGS. A hop is given up if its ends relax to other places, if over 0.12 eV/Å is left on its top image, or if an atom jumps over 2.2 Å between images. In a larger cell BFGS relaxes each form and saddle to 0.01 eV/Å or for 110 steps, with a saddle kept from moving along its band. Any band still running 120 minutes into the search is stopped, and so is any relaxation at 180 minutes.", "Fixed settings of DFT's correction of a hop: it takes up to 10 quasi-Newton steps, which start from the potential's force constants and move no atom over 0.2 Å. They end once the next is predicted to change the energy by under 0.02 eV, or 0.06 after the last that is allowed, and that change is added. A saddle whose first forces reach 0.15 eV/Å (rms) is also tested by a step off it, if any step is left. HSE06 takes its own such steps after the semilocal functional's, from that one's geometry and force constants wherever it has settled the cell.", "The remaining notes are on the crystal's structure and ground state.", "r²SCAN+U can choose the wrong magnetic order, or give one to a crystal that really has none.", "A U can give moments to a compound with one d electron that really has none, as it does the metal SrVO₃, and VO₂, whose ions really pair."], "caution": "Some of these results are doubtful; see the notes after them.", "structure": {"cell": {"a": 3.094, "b": 10.025, "c": 9.986}, "sites": [["Ca", "4c", 0, 0.1142, 0.25], ["Ti", "8f", 0, 0.368, 0.0678], ["O", "4a", 0, 0, 0], ["O", "4c", 0, 0.4408, 0.25], ["O", "8f", 0, 0.2722, 0.6072]], "relaxed_in": "r²SCAN+U (U = 1.4 eV on Ti)", "starting_structure": "a measured one from the Crystallography Open Database"}, "values": {"barrier_eV": 1.55, "path_crosses_the_crystal": "along a", "hops_calculated_in_DFT": [{"between": "two Ca sites", "length_Å": 3.09, "direction": "along a", "saddle_above_the_lowest_form_eV": 1.55}], "neighbours_of_the_moving_ion": {"at_the_limiting_saddle": "3 O at 2.09 to 2.13 Å and 8 Ti at 3.10 to 3.59 Å", "nearest_other_atom_there": "O at 3.15 Å", "nearest_O_there_had_they_not_moved": "1.65 to 1.88 Å", "nearest_O_when_it_is_on_its_lattice_site": "6 at 2.33 to 2.39 Å"}, "size_correction_in_the_barrier_eV": -0.05, "by_the_learned_potential_alone": {"barrier_eV": 1.48, "energies_along_the_limiting_hop_without_size_correction_eV": [0.0, 0.38, 1.12, 1.53, 1.1, 0.37, 0.0], "limiting_hop_bows_by_Å": 0.0}}, "ground_state": {"method": "r²SCAN+U", "program": "dft", "energy_above_hull_meV_per_atom": 0, "magnetic_order": "antiferromagnetic"}, "notes_on_the_results": {"notes": ["The supercell has 84 atoms and repeats every 9.2 Å, with the crystal's lattice held. The vacancy is made by removing Ca²⁺, against a uniform background charge, so no polaron goes with it. The lattice is r²SCAN+U's, and HSE06's own could give another barrier. The potential has no notion of charge, so its own energies may be those of another charge.", "For comparison, r²SCAN+U by the DFT code puts the limiting saddle 1.69 eV above the same form of the vacancy, with the same correction for the cell's size, where HSE06 has 1.55.", "The supercell's net moment is 0.0 μB with the vacancy at rest, and 0.0 at the saddle. Each was started from one pattern of spins, and other states of the spins or orbitals, which weren't searched, could shift the barrier.", "On the vacancy as r²SCAN+U had relaxed it, HSE06 found forces of 0.12 eV/Å (rms), and took 1 step, which moved atoms by up to 0.03 Å. On the saddle as r²SCAN+U had relaxed it, HSE06 found forces of 0.14 eV/Å (rms), and took 2 steps, which moved atoms by up to 0.03 Å.", "In the supercell the potential has 1.53 eV for the saddle that limits its own easiest path, and on the same structures, with no atom moved, a second potential, MACE-MPA-0, has 1.33 eV.", "The search follows a limited number of forms and hops, and can miss a lower path. Of 4 candidate hops, 2 were followed to a saddle.", "The remaining notes are on the crystal's structure and ground state.", "Only estimates put some other structures of this formula higher, so one may still be lower. They rest on stored DFT results in the DFT code's r²SCAN+U+rVV10, shifted by a fit to the scale of the DFT code's r²SCAN+U. Only the shift depends on structures that a learned potential relaxed.", "The lowest calculated mixture of competing phases rests on the fitted energy of Ti, with which that metal's compounds are usually off by 0.1 eV for each of its atoms, and seldom by over 0.3. Alloys and other metal-rich compounds of Ti are left out in r²SCAN+U, and one of them might lower the mixture."]}, "run_times": {"this_property": ["HSE06 single point, 7 runs (spin-polarised): from 96 s (28 atoms, 8 k-points) to 12 min (83 atoms, 1 k-point, charged cell) on 16 vCPUs (AMD EPYC), summing to 59 min.", "r²SCAN+U single point, 11 runs (spin-polarised): from 11 s (28 atoms, 8 k-points) to 66 s (83 atoms, 1 k-point, charged cell) on 4 vCPUs (AMD EPYC), summing to 11 min.", "The learned potential PET-OMat, relaxations and nudged elastic bands for a vacancy's hops (83 atoms, at least 2 paths, minima and saddles relaxed again with 251 atoms): 22 min on 16 vCPUs (AMD EPYC).", "The learned potential PET-OMat, finite-difference Hessian to precondition DFT's steps, 2 runs (83 atoms): 54 to 57 s each on 4 vCPUs (AMD EPYC).", "Together these used 22 vCPU-hours."]}}